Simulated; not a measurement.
{"capacitor": "A film of wurtzite GaN (0001), 8 cation planes thick, at the polar bulk's lattice, between O-ended RuO₂(101) electrodes", "model": "It's a periodic stack at 0 K, which starts as one domain with abrupt, coherent interfaces, though the search may move their outermost anions. One slab of the electrode joins the film's top to the next image's bottom, which shorts the capacitor. The cell's area is 70.1 Å², each plane has 8 of the film's cations, and the electrodes are strained onto it. Unless a change is named, the film starts stoichiometric, in whole bilayers. Polarisation is counted from the flat, layered form's, so it points to the metal-polar face.", "method": "Plane-wave PAW DFT in VASP 6.6.1 at 520 eV, with 3 irreducible k-points, Gaussian smearing of 0.15 eV and no spin. For each face the learned potential PET-MAD proposed structures, from a basin-hopping search of the registry and the outermost atoms' places, at one orientation of the electrode. Where it found several low ones, they were ranked by three DFT steps each, in a film of 6 cation planes whose middle was held as in the bulk. The whole stack's atoms and its third cell vector were then relaxed in r²SCAN+rVV10, with PET-MAD proposing the steps. Every other method is a single point on that structure. A barrier is the distance from the Fermi level to the film's band edge, extrapolated to its outermost cations along the straight line of the electrostatic potential at its middle's atoms, whose slope is the field. In a polar (001) fluorite that line is fitted with a tail from each face, which falls to 31% a plane, so its field is the one that the middle would have without the faces' distortions. r²SCAN+rVV10's edges are those of a crystal that repeats the film's middle, on a Γ-centred mesh and without spin–orbit coupling. Each other method's edges are those, moved by its difference from r²SCAN+rVV10 in the bulk. r²SCAN+rVV10, PBEsol, LDA and RPBE, whose gaps are too small, are each self-consistent in the whole stack. The values with HSE06's edges keep r²SCAN+rVV10's potential and Fermi level in the stack. The polarisation is the Berry phase of the crystal that repeats the middle, and the displacement field adds the electrons' response to the film's field, by PBEsol's optical permittivity. A layer's offset is null where it lacks a fifth or more of the bulk's anions. A contact is a pair within 1.2 times the sum of its covalent radii, and isn't a bond where anions lie between two metals.", "known_errors": "These ideal interfaces miss our marks against measured ones, which are rough, oxidised and full of defects. Our 52 barriers with HSE06's edges are a mean of 0.6 eV (28%) off, counting three that we couldn't calculate as wholly wrong, and their changes between electrodes 0.47 eV (94%), with 71% of signs right. In GaN the Fermi level always came out too near the valence band, by up to 1.2 eV. In our own tests, HSE06 in the whole stack differed from its edges alone by a mean of 0.15 eV, and by up to 0.7 (25%). An electrode twice as thick moved two stacks' barriers by up to 0.07 eV (3%), and Quantum ESPRESSO matched VASP's PBEsol barriers to a mean of 0.01 eV (under 1%). The barriers' changes on switching also miss our mark. Eight are a mean of 0.7 eV (130%) from measured ones, which is worse than guessing no change. SrRuO₃'s screening length on BaTiO₃ is 2.1 and 3.4 times two measured ones. An electrode twice as thick moved two stacks' changes by 0.05 eV (14 and 10%). Faces of nearly the same energy can have very different barriers, and the search can miss a lower one. Between HfO₂, Hf₀.₅Zr₀.₅O₂ and ZrO₂ on one electrode, beyond the usual shift between those films, 30% of the barriers differed by over 0.25 eV (14% of their mean), and the worst by 2.5 eV, which can reverse the change on switching. So such a difference may come from the face that was found, and not from the film or electrode.", "doubts": ["The electrode is strained by up to 5.2%.", "Some of these results are doubtful; see the notes after them."], "the_film's_bulk": {"lattice": "stress-free", "atoms_in_its_cell": 4, "that_cell's_r²SCAN+rVV10_edges_A": [3.181, 3.181, 5.181], "angles_deg": [90.0, 90.0, 120.0], "gaps_eV": {"r²SCAN+rVV10": 2.32, "PBEsol": 1.91, "LDA": 1.96, "RPBE": 2.01, "TASK": 3.0, "HSE06": 3.25}, "the_polar_phase's_r²SCAN+rVV10_polarisation_across_the_film_uC_per_cm2": 133.9, "its_PBEsol_optical_permittivity": 5.9}, "the_electrodes": {"crystal": "rutile RuO₂", "face": "O-ended RuO₂(101)", "r²SCAN+rVV10_bulk_a_b_c_A": [4.474, 4.474, 3.113], "principal_strains_to_fit_the_film_percent": [1.1, -5.2], "atomic_planes": 12, "atoms_in_its_first_plane": {"O": 6}}, "on_switching": {"about": "The downward state is the upward one inverted. Each polarity has its own lowest interfaces, so these include any change in their bonding or registry, which a real electrode may not follow. The effective screening length is ε₀ times the barrier's change over the displacement field's, and is negative where that bonding outweighs the imperfect screening.", "either_electrode": {"electron_barrier_with_the_polarisation_pointing_away_less_towards_it_eV": {"r²SCAN+rVV10": 0.8, "PBEsol": 0.71, "LDA": 0.72, "RPBE": 0.74, "the_methods_agree_in_sign": "yes", "PBEsol_on_a_finer_k-mesh": 0.71, "r²SCAN+rVV10_with_spin": 0.82}, "r²SCAN+rVV10_effective_screening_length_A": 0.027}}, "polarised_upwards": {"outcome": "It stays polar, with 98% of the bulk's polarisation across its middle.", "between_the_outermost_cation_planes_A": 18.1, "barriers_at_the_bottom_and_top_eV": {"HSE06's edges on r²SCAN+rVV10's line-up": {"for_electrons": [2.06, 1.26], "for_holes": [1.22, 2.02]}, "r²SCAN+rVV10": {"for_electrons": [1.69, 0.89], "for_holes": [0.66, 1.46]}, "PBEsol": {"for_electrons": [1.33, 0.61], "for_holes": [0.61, 1.33]}, "LDA": {"for_electrons": [1.39, 0.67], "for_holes": [0.61, 1.33]}, "RPBE": {"for_electrons": [1.42, 0.68], "for_holes": [0.63, 1.37]}, "PBEsol_on_a_finer_k-mesh": {"for_electrons": [1.33, 0.62], "for_holes": [0.62, 1.33]}, "r²SCAN+rVV10_with_spin": {"for_electrons": [1.64, 0.82], "for_holes": [0.71, 1.53]}}, "upward_field_in_the_film_MV_per_cm": {"r²SCAN+rVV10": -4.4, "PBEsol": -3.9, "LDA": -4.0, "RPBE": -4.1}, "r²SCAN+rVV10_in_the_middle": {"upward_polarisation_of_its_structure_at_no_field_uC_per_cm2": 131.7, "upward_displacement_field_uC_per_cm2": 129.4, "strain_across_the_film_percent": -0.3}, "r²SCAN+rVV10_cation_planes_from_the_bottom": {"height_A": [0.0, 2.59, 5.18, 7.76, 10.34, 12.93, 15.51, 18.1], "cations'_offset_above_their_layer's_anions_A": [1.04, 0.62, 0.62, 0.62, 0.62, 0.62, 0.63, 0.62], "that_offset_in_the_bulk_A": [0.64, 0.64, 0.64, 0.64, 0.64, 0.64, 0.64, 0.64], "states_at_the_Fermi_level_per_eV_and_cation": [0.026, 0.0023, 0.00043, 0.00017, 0.00041, 0.0019, 0.011, 0.076], "cations'_mean_Bader_charge_e": [1.67, 1.62, 1.62, 1.62, 1.62, 1.62, 1.61, 1.57]}, "r²SCAN+rVV10_interfaces": {"bottom": {"outermost_cations_to_the_electrode's_first_plane_A": 2.22, "outermost_non-metals'_heights_beyond_those_cations_A": {"N": [0.54, 0.63, 0.7, 0.71, 0.73, 0.73, 1.81, 2.47]}, "bonds_between_non-metals": [{"pair": "N–N", "per_nm2": 1.4, "shortest_and_mean_A": [1.38, 1.38]}], "this_face_has_reacted": "The electrode took 2 of the film's N in each cell, against 8 of its cations in a plane.", "anions_that_changed_places": "In each cell, 2 of the electrode's O changed places with the film's N. The distance to the electrode, its buckling and its charge count each where it now lies, and the other values where it came from.", "Bader_charge_of_the_electrode's_nearer_half_e_per_nm2": 0.62, "outermost_non-metals'_mean_Bader_charges_e": {"N": -1.16}, "search": "PET-MAD relaxed 192 structures, and DFT tried 4. In J/m² over the chosen one they had 0.05, 0.00, 0.08, 0.16 in r²SCAN+rVV10, roughly, and -0.06, 0.00, 0.05, 0.20 on PET-MAD."}, "top": {"outermost_cations_to_the_electrode's_first_plane_A": 1.74, "that_plane's_buckling_A": 0.09, "outermost_non-metals'_heights_beyond_those_cations_A": {"N": [-0.72, -0.72, -0.72, -0.71, -0.56, -0.55, -0.5, -0.5]}, "contacts_from_the_film_to_the_electrode": [{"pair": "Ga–O", "per_nm2": 8.6, "shortest_and_mean_A": [1.86, 1.91]}, {"pair": "Ga–Ru", "per_nm2": 5.7, "shortest_and_mean_A": [2.63, 2.78]}], "Bader_charge_of_the_electrode's_nearer_half_e_per_nm2": -4.08, "outermost_non-metals'_mean_Bader_charges_e": {"N": -1.59}, "search": "PET-MAD relaxed 192 structures, and DFT tried 2. In J/m² over the chosen one they had 0.00, 0.13 in r²SCAN+rVV10, roughly, and 0.00, 0.10 on PET-MAD."}}, "r²SCAN+rVV10_structure": {"formula": "N64Ga64O48Ru24", "cell_A": [[0.0, 5.51, 0.0], [-12.725, 0.0, 0.0], [5.178, -1.062, 31.402]], "only_these_atoms_are_printed": "those from 0.7 Å inside the outermost cations' planes to 3.7 Å outside", "atoms_x_y_z_A": "O -4.11 4.73 -3.66; O -8.25 4.67 -3.66; O -7.96 1.97 -3.56; Ru -0.74 0.78 -2.96; Ru -4.87 0.87 -2.89; Ru -2.73 3.62 -2.82; Ru -6.91 3.64 -2.80; Ru -11.35 3.43 -2.72; Ru -9.20 0.76 -2.69; N -1.84 5.05 -2.47; O -5.62 2.46 -2.45; O -6.25 5.29 -2.29; O -1.49 2.34 -2.18; O -10.26 4.80 -2.15; N -10.58 1.76 -1.81; N -8.12 0.91 -0.73; N -12.52 3.73 -0.73; N -3.21 3.65 -0.71; N -4.67 0.89 -0.70; N -11.02 1.20 -0.63; N -6.56 3.62 -0.54; Ga -6.41 0.00 -0.21; Ga -1.52 2.79 -0.19; O -1.52 0.85 -0.18; Ga -4.83 2.74 -0.14; O -9.54 3.68 -0.07; Ga -3.21 5.44 0.00; Ga -12.62 5.47 0.00; Ga -7.99 2.64 0.10; Ga -9.51 0.02 0.15; Ga -11.19 2.89 0.29; N -1.53 2.79 17.54; N -0.02 0.03 17.55; N -9.46 5.49 17.60; N -4.81 2.74 17.60; Ga -3.18 3.71 18.01; Ga -7.82 1.00 18.02; Ga -6.45 3.76 18.02; Ga -11.09 0.95 18.03; Ga -1.68 0.93 18.09; Ga -12.60 3.69 18.10; Ga -9.52 3.60 18.27; Ga -4.75 0.84 18.27; O -7.14 4.06 19.79; O -7.11 1.30 19.79; O -3.06 3.95 19.86; O -2.44 1.16 19.86; O -11.21 1.17 19.87; O -11.85 3.89 19.88; Ru -3.94 0.04 20.63; Ru -10.33 2.78 20.63; Ru -8.21 5.50 20.74; Ru -6.04 2.75 20.74; Ru -12.49 0.01 20.82; Ru -1.81 2.78 20.83; O -9.10 1.58 21.49; O -5.14 4.34 21.50; O -9.48 4.30 21.51; O -4.80 1.55 21.53; O -0.58 1.59 21.62; O -1.02 4.36 21.64"}}, "notes_on_the_results": {"doubts": ["In this stack, the bottom electrode's plane 1, counted from the film, rearranged, with atoms 1.2 Å (rms) from its crystal's sites.", "In this stack, the bottom face reacted in the search and isn't abrupt, as the electrode took 2 of the film's N in each cell, against 8 of its cations in a plane."]}, "run_times": ["r²SCAN+rVV10 relaxation of the film's bulk crystal in VASP (4 atoms): 376 s on 32 vCPUs (AMD EPYC).", "r²SCAN+rVV10, PBEsol, LDA, RPBE, TASK band edges of the film's bulk crystal in VASP (4 atoms): 32 s on 32 vCPUs (AMD EPYC).", "HSE06 band edges of the film's bulk crystal in VASP (4 atoms): 191 s on 32 vCPUs (AMD EPYC).", "r²SCAN+rVV10 Berry phases and PBEsol optical permittivity of the film's bulk crystal in VASP (4 atoms): 230 s on 32 vCPUs (AMD EPYC).", "r²SCAN+rVV10 relaxation of an electrode's bulk crystal in VASP (6 atoms): 665 s on 16 vCPUs (AMD EPYC).", "search for an interface's structure with the learned potential PET-MAD, 2 runs (136 atoms): 385 to 701 s each on 32 vCPUs (AMD EPYC, Intel Xeon).", "first relaxation of a capacitor with the learned potential PET-MAD, 6 runs (168 to 200 atoms): 20 to 27 s each on 8 vCPUs (AMD EPYC, Intel Xeon).", "r²SCAN+rVV10 relaxation of a capacitor in VASP, with steps from PET-MAD, 6 runs (168 to 200 atoms): 3,522 to 6,653 s each on 32 vCPUs (AMD EPYC).", "r²SCAN+rVV10 single point of a capacitor in VASP, with Bader charges by critic2 (200 atoms): 2,302 s on 32 vCPUs (AMD EPYC).", "PBEsol, LDA, RPBE single points of a capacitor in VASP (200 atoms): 2,831 s on 32 vCPUs (AMD EPYC).", "PBEsol single point of a capacitor in VASP (200 atoms): 1,442 s on 32 vCPUs (AMD EPYC).", "r²SCAN+rVV10 single point of a capacitor with spin in VASP (200 atoms): 10,554 s on 32 vCPUs (AMD EPYC).", "r²SCAN+rVV10 single point of a capacitor with spin in VASP, with no result as it passed its time limit: 28,804 s on 32 vCPUs (Intel Xeon).", "single points of a capacitor in VASP, with no result: 2,345 s on 32 vCPUs (AMD EPYC).", "r²SCAN+rVV10 band edges and Berry phase of a crystal that repeats the film's middle in VASP (4 atoms): 39 s on 32 vCPUs (AMD EPYC)."]}